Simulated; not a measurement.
{"formula": "CuAlI2Cl2", "space_group": "C2", "property": "effective masses", "method": {"name": "r²SCAN+rVV10 without spin–orbit coupling or phonons, as the bare bands' conductivity masses, averaged over each edge's carriers at 300 K", "program": "The DFT code and BoltzTraP2 26.3.1", "known_error": "In our tests against HSE06 with spin–orbit coupling, r²SCAN's mean masses were 8% off for the electrons of 12 semiconductors and 13% off for the holes of nine, which were mostly too light."}, "notes": ["A carrier's mass is the harmonic mean over directions.", "The distance to the next band is the least at one k-point, among the states within 0.1 eV of the edge.", "Spin–orbit coupling on its heavy atoms can change the masses markedly.", "Values are capped at 50 mₑ. A heavier mass is only rough, and the interpolation's noise can make it far too light.", "Coordinates of k are in the reciprocal axes of the conventional cell.", "The remaining notes are on the crystal's structure and ground state.", "r²SCAN binds monovalent Cu in halides too weakly against divalent Cu and the metal, by 0.3 to 0.5 eV for each Cu atom in our tests against measurement. So it makes the real CuCl, CuBr and CuI unstable, and halides with less Cu too stable.", "r²SCAN+rVV10 puts Cu's and Ag's filled d levels too high, so such a compound's gap is typically 1 to 2 eV too narrow, and can close."], "values": {"electron_mass_mₑ": 0.4, "electron_masses_by_direction_mₑ": {"at 5° from the normal to the ab plane": 0.32, "along b": 0.41, "at 5° from a": 0.53}, "electron_density_of_states_mass_mₑ": 0.4, "effective_density_of_conduction_states_at_300_K_per_cm3": 6.2e+18, "conduction_bottom_at": "Γ", "distance_to_the_next_conduction_band_eV": 0.63, "hole_mass_mₑ": 3.0, "hole_masses_by_direction_mₑ": {"along a": 1.0, "normal to the ab plane": 24, "along b": "over 50"}, "hole_density_of_states_mass_mₑ": 8.4, "effective_density_of_valence_states_at_300_K_per_cm3": 6.1e+20, "valence_top_at": "zone-boundary point k = (1, 0, −0.5)", "distance_to_the_next_valence_band_eV": 0.04}, "structure": {"cell": {"a": 8.417, "b": 10.485, "c": 5.747, "beta": 133.58}, "sites": [["Cu", "2a", 0, 0, 0], ["Al", "2b", 0, 0.2363, 0.5], ["I", "4c", 0.2449, 0.3712, 1.0067], ["Cl", "4c", 0.2028, 0.123, 0.4744]], "relaxed_in": "r²SCAN+rVV10", "starting_structure": "a calculated one from the Open Quantum Materials Database"}, "ground_state": {"method": "r²SCAN+rVV10", "program": "dft", "energy_above_hull_meV_per_atom": 69, "magnetic_order": "none"}, "notes_on_the_results": {"notes": ["Holes, whose edge lies at the zone-boundary point k = (1, 0, −0.5): 1.04 mₑ along a, 24.1 normal to the ab plane and 81 along b, with a harmonic mean of 2.96. Their density-of-states mass, with all bands and valleys, is 8.35 mₑ. At the edge's own wavevector, the next band lies 0.08 eV lower. Among the states within 0.1 eV of the edge, that vertical distance falls to about 0.04 eV."]}, "run_times": {"this_property": ["r²SCAN+rVV10 single point with band energies (6 atoms, 60 k-points, bands at 88 k-points): 27 s on 4 vCPUs (Intel Xeon).", "r²SCAN+rVV10 single point with band energies, 4 runs (6 atoms, 60 k-points): from 8 s to 15 s (both of those: bands at 320 k-points) on 16 vCPUs, summing to 50 s.", "BoltzTraP2, band interpolation and Boltzmann transport (6 atoms, 5 bands, 611 irreducible k-points): 7 s on 4 vCPUs (AMD EPYC).", "Together these used 16 vCPU-minutes."]}}